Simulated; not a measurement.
{"formula": "CsBaSiO3(OH)", "space_group": "P2_1", "property": "effective masses", "method": {"name": "r²SCAN without spin–orbit coupling or phonons, as the bare bands' conductivity masses, averaged over each edge's carriers at 300 K", "program": "The DFT code and BoltzTraP2 26.3.1", "known_error": "We have no test on bands as narrow as its holes', whose masses depend strongly on the functional, and whose real carriers often hop as small polarons, while in our tests the electrons' masses of 12 semiconductors were 8% off HSE06's."}, "notes": ["A carrier's mass is the harmonic mean over directions.", "The distance to the next band is the least at one k-point, among the states within 0.1 eV of the edge.", "The remaining notes are on the crystal's structure and ground state.", "The gap in r²SCAN is typically 20 to 30% too narrow, by our tests."], "values": {"electron_mass_mₑ": 0.51, "electron_masses_by_direction_mₑ": {"along b": 0.49, "along [10−1]": 0.49, "at 6° from [101]": 0.56}, "electron_density_of_states_mass_mₑ": 0.5, "effective_density_of_conduction_states_at_300_K_per_cm3": 9e+18, "conduction_bottom_at": "Γ", "distance_to_the_next_conduction_band_eV": 1.2, "hole_mass_mₑ": 13, "hole_masses_by_direction_mₑ": {"along b": 6.8, "at 7° from the normal to the bc plane": 17, "at 7° from c": 38}, "hole_density_of_states_mass_mₑ": 14, "effective_density_of_valence_states_at_300_K_per_cm3": 1.4e+21, "valence_top_at": "Γ", "distance_to_the_next_valence_band_eV": 0.0}, "structure": {"cell": {"a": 5.817, "b": 8.637, "c": 6.394, "beta": 116.59}, "sites": [["Cs", "2a", 0.1465, 0, 0.3804], ["Ba", "2a", 0.4846, 0.2539, 0.915], ["H", "2a", 0.0011, 0.6608, 0.0955], ["Si", "2a", 0.1695, 0.4238, 0.2413], ["O", "2a", 0.0204, 0.0823, 0.7979], ["O", "2a", 0.0212, 0.7891, 0.9248], ["O", "2a", 0.2966, 0.3778, 0.5155], ["O", "2a", 0.3788, 0.4717, 0.1488]], "relaxed_in": "r²SCAN", "starting_structure": "a calculated one from the Alexandria database"}, "ground_state": {"method": "r²SCAN", "program": "dft", "energy_above_hull_meV_per_atom": 50, "magnetic_order": "none"}, "run_times": {"this_property": ["r²SCAN single point with band energies, 5 runs (16 atoms, 40 k-points): from 11 s (bands at 285 k-points) to 49 s (bands at 320 k-points) on 16 vCPUs, summing to 1.9 min.", "r²SCAN single point with band energies (16 atoms, 40 k-points, bands at 1 k-point): 22 s on 4 vCPUs (Intel Xeon).", "BoltzTraP2, band interpolation and Boltzmann transport (16 atoms, 6 bands, 514 irreducible k-points): 9 s on 4 vCPUs (AMD EPYC).", "Together these used 33 vCPU-minutes."]}}